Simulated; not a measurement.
{"formula": "Sr2Mn2O5", "space_group": "Pbam", "property": "Bader charges", "method": {"name": "r²SCAN+U (U = 1.7 eV on Mn), with Bader's analysis of the density", "program": "our DFT code", "known_error": "In our tests on over 100 crystals, our DFT code's and VASP's mean charges of an element differed by 0.01 e in the median, and by about 0.3 e at most, in perchlorates, where our DFT code's match a calculation with all the electrons."}, "notes": ["A Bader charge is not an oxidation state: in a salt it's usually smaller, and in an alloy it also counts how the atoms share the space.", "Our own script averages the atoms' charges, and gives any maximum of the density on a bond between two like atoms of a non-metal or metalloid to those atoms.", "The remaining notes are on the crystal's structure and ground state.", "In our tests on oxides, the gap in r²SCAN with a U missed measured ones by 0.5 eV on average, and was about as often too wide as too narrow.", "r²SCAN+U can choose the wrong magnetic order, or give one to a crystal that really has none."], "structure": {"cell": {"a": 5.518, "b": 10.771, "c": 3.816}, "sites": [["Sr", "4g", 0.2105, 0.1359, 0], ["Mn", "4h", 0.2369, 0.3793, 0.5], ["O", "2b", 0, 0, 0.5], ["O", "4g", 0.2111, 0.3961, 0], ["O", "4h", 0.0318, 0.7276, 0.5]], "relaxed_in": "r²SCAN+U (U = 1.7 eV on Mn)", "starting_structure": "a measured one from the Crystallography Open Database"}, "values": {"mean_charges_e": {"Sr": 1.6, "Mn": 1.73, "O": -1.33}, "mean_basin_volumes_Å3": {"Sr": 15.4, "Mn": 9.3, "O": 12.8}}, "ground_state": {"method": "r²SCAN+U", "program": "our DFT code", "energy_above_hull_meV_per_atom": 0, "magnetic_order": "antiferromagnetic"}, "run_times": {"this_property": ["Our DFT code, r²SCAN+U single point with Bader charges (36 atoms, 96 k-points, spin-polarised): 23 s on 16 vCPUs (AMD EPYC)."]}}